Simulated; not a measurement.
{"formula": "Rb3La2CeS6", "space_group": "C2/m", "property": "effective masses", "method": {"name": "r²SCAN+rVV10 without spin–orbit coupling or phonons, as the bare bands' conductivity masses, averaged over each edge's carriers at 300 K", "program": "The DFT code and BoltzTraP2 26.3.1", "known_error": "We have no test on magnets or on bands as narrow as its holes', whose masses depend strongly on the functional, and whose real carriers often hop as small polarons."}, "notes": ["A carrier's mass is the harmonic mean over directions.", "The distance to the next band is the least at one k-point, among the states within 0.1 eV of the edge.", "A density-of-states mass is that of one band with both spins which would hold as many carriers.", "The moments are held in their order, which a real crystal may have lost at 300 K. Another order, even of nearly the same energy, can halve or double a heavy mass.", "Values are capped at 50 mₑ. A heavier mass is only rough, and the interpolation's noise can make it far too light.", "Coordinates of k are in the reciprocal axes of the conventional cell.", "The remaining notes are on the crystal's structure and ground state.", "r²SCAN leaves the 4f electron of trivalent Ce at the Fermi level, which can make an insulator a metal. A partly filled 4f shell has several states in r²SCAN, and a calculation can end in one that is up to 0.1 eV per atom above the lowest.", "r²SCAN+rVV10 can choose the wrong magnetic order, or give one to a crystal that really has none."], "caution": "Some of these results are doubtful; see the notes after them.", "values": {"electron_mass_mₑ": 1.0, "electron_masses_by_direction_mₑ": {"normal to the ab plane": 0.91, "along a": 1.1, "along b": 1.1}, "electron_density_of_states_mass_mₑ": 1.4, "effective_density_of_conduction_states_at_300_K_per_cm3": 4e+19, "conduction_bottom_at": "zone-boundary point k = (0, 1, 0)", "distance_to_the_next_conduction_band_of_its_spin_eV": 0.06, "distance_to_the_conduction_bottom_of_the_other_spin_eV": 0.05, "hole_mass_mₑ": "over 50", "hole_masses_by_direction_mₑ": {"at 10° from [10−1]": "over 50", "across that direction": "over 50"}, "hole_density_of_states_mass_mₑ": 19, "effective_density_of_valence_states_at_300_K_per_cm3": 2.1e+21, "valence_top_at": "Γ", "distance_to_the_next_valence_band_of_its_spin_eV": 2.04, "distance_to_the_valence_top_of_the_other_spin_eV": 2.02}, "structure": {"cell": {"a": 7.41, "b": 12.835, "c": 7.989, "beta": 108.01}, "sites": [["Rb", "2a", 0, 0, 0], ["Rb", "4g", 0, 0.3333, 0], ["La", "4h", 0, 0.1666, 0.5], ["Ce", "2d", 0, 0.5, 0.5], ["S", "4i", 0.2363, 0, 0.7004], ["S", "8j", 0.232, 0.3347, 0.7004]], "relaxed_in": "r²SCAN+rVV10", "starting_structure": "a calculated one from the Alexandria database"}, "ground_state": {"method": "r²SCAN+rVV10", "program": "dft", "energy_above_hull_meV_per_atom": 0, "magnetic_order": "ferromagnetic", "kind_of_order_is_decided_in_this_method": false}, "notes_on_the_results": {"notes": ["The valence band comes within 0.02 eV of its top at the zone-boundary point k = (0, 1, 0) too.", "Holes, whose edge lies at Γ: 890 mₑ at 10° from [10−1] and 1300 across that direction, with a harmonic mean of 1100. Their band comes within 0.02 eV of that edge at the zone-boundary point k = (0, 1, 0), where the gap counts as direct. Their density-of-states mass, that of one band with both spins which would hold as many carriers as all their valleys do, is 19.0 mₑ. At the edge's own wavevector, the next band of its spin lies 2.04 eV lower. Among the states within 0.1 eV of the edge, that vertical distance is no smaller. The other spin's edge lies about 2.02 eV lower.", "The gap of these bands, 0.89 eV, is well under HSE06's, 3.04, so their edges may be other states than the real ones, or have other shapes.", "The conduction band may be cerium's 4f, which r²SCAN misplaces.", "The remaining notes are on the crystal's structure and ground state.", "The magnetic order is undecided, since the lowest states are too close to rank with confidence. The spins lie 7.4 Å or more apart and hardly couple, so they would be paramagnetic at all but the lowest temperatures.", "Beside the open 4f shell of trivalent Ce, the gap in r²SCAN+rVV10 usually opens at the 4f levels, and one of this size was typically a third of HSE06's in our tests."]}, "run_times": {"this_property": ["r²SCAN+rVV10 single point with band energies, 5 runs (12 atoms, 108 k-points, spin-polarised): from 18 s (bands at 53 k-points) to 59 s (bands at 265 k-points) on 16 vCPUs, summing to 3.4 min.", "BoltzTraP2, band interpolation and Boltzmann transport (12 atoms, 10 bands, 535 irreducible k-points): 6 s on 4 vCPUs (AMD EPYC).", "Together these used 54 vCPU-minutes."]}}